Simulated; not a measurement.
{"formula": "KMn(SO4)2", "space_group": "P-1", "property": "effective masses", "method": {"name": "r²SCAN+U without spin–orbit coupling or phonons, as the bare bands' conductivity masses, averaged over each edge's carriers at 300 K", "program": "The DFT code and BoltzTraP2 26.3.1"}, "notes": ["A carrier's mass is the harmonic mean over directions.", "The distance to the next band is the least at one k-point, among the states within 0.1 eV of the edge.", "A density-of-states mass is that of one band with both spins which would hold as many carriers.", "The moments are held in their order, which a real crystal may have lost at 300 K. Another order, even of nearly the same energy, can halve or double a heavy mass.", "Values are capped at 50 mₑ. A heavier mass is only rough, and the interpolation's noise can make it far too light.", "These masses can depend strongly on the U, and with the same U two codes differed by a quarter in one of our tests. Real carriers in such a crystal may hop as small polarons, which are left out.", "Coordinates of k are in the reciprocal axes of the conventional cell.", "The remaining notes are on the crystal's structure and ground state.", "In our tests on oxides, the gap in r²SCAN with a U missed measured ones by 0.5 eV on average, and was about as often too wide as too narrow.", "r²SCAN+U can choose the wrong magnetic order, or give one to a crystal that really has none."], "caution": "Some of these results are doubtful; see the notes after them.", "values": {"electron_mass_mₑ": 10, "electron_masses_by_direction_mₑ": {"at 7° from a": 4.2, "at 16° from the normal to the ac plane": 24, "at 16° from c": "over 50"}, "electron_density_of_states_mass_mₑ": 8.3, "effective_density_of_conduction_states_at_300_K_per_cm3": 6e+20, "conduction_bottom_at": "near k = (0, 0.29, 0.29)", "distance_to_the_next_conduction_band_of_its_spin_eV": 4.75, "distance_to_the_conduction_bottom_of_the_other_spin_eV": 2.15, "hole_mass_mₑ": 2.8, "hole_masses_by_direction_mₑ": {"at 9° from the normal to the ac plane": 1.1, "at 7° from a": 4.9, "normal to the ab plane": "over 50"}, "hole_density_of_states_mass_mₑ": 3.1, "effective_density_of_valence_states_at_300_K_per_cm3": 1.4e+20, "valence_top_at": "zone-boundary point k = (0.5, 0.5, 0.5)", "distance_to_the_next_valence_band_of_its_spin_eV": 0.61, "distance_to_the_valence_top_of_the_other_spin_eV": 0.64}, "structure": {"cell": {"a": 4.678, "b": 4.873, "c": 7.896, "alpha": 82.94, "beta": 85.67, "gamma": 66.69}, "sites": [["K", "1a", 0, 0, 0], ["Mn", "1b", 0, 0, 0.5], ["S", "2i", 0.3803, 0.3698, 0.2969], ["O", "2i", 0.2372, 0.2434, 0.4448], ["O", "2i", 0.2701, 0.7895, 0.6884], ["O", "2i", 0.293, 0.6895, 0.3155], ["O", "2i", 0.3008, 0.3228, 0.1324]], "relaxed_in": "r²SCAN+U (U = 1.7 eV on Mn)", "starting_structure": "a calculated one from the Open Quantum Materials Database"}, "ground_state": {"method": "r²SCAN+U", "program": "dft", "energy_above_hull_meV_per_atom": 0, "magnetic_order": "ferromagnetic", "kind_of_order_is_decided_in_this_method": false}, "notes_on_the_results": {"notes": ["Electrons, whose edge lies at a point near k = (0, 0.29, 0.29): 4.21 mₑ at 7° from a, 24.1 at 16° from the normal to the ac plane and 59 at 16° from c, with a harmonic mean of 10.1. Their density-of-states mass, that of one band with both spins which would hold as many carriers as all their valleys do, is 8.26 mₑ. At the edge's own wavevector, the next band of its spin lies 5.83 eV higher. Among the states within 0.1 eV of the edge, that vertical distance falls to about 4.75 eV. The other spin's edge lies about 2.15 eV higher.", "Holes, whose edge lies at the zone-boundary point k = (0.5, 0.5, 0.5): 1.15 mₑ at 9° from the normal to the ac plane, 4.91 at 7° from a and 170 normal to the ab plane, with a harmonic mean of 2.78. Their density-of-states mass, that of one band with both spins which would hold as many carriers as all their valleys do, is 3.09 mₑ. At the edge's own wavevector, the next band of its spin lies 0.75 eV lower. Among the states within 0.1 eV of the edge, that vertical distance falls to about 0.61 eV. The other spin's edge lies about 0.64 eV lower.", "The gap of these bands, 1.28 eV, is well under HSE06's, 2.81, but HSE06 can overstate the gaps of such compounds, so either may be the nearer.", "The remaining notes are on the crystal's structure and ground state.", "The magnetic order is undecided, since the lowest states are too close to rank with confidence."], "on_the_method": {"known_error": "We have no test on magnets or on bands as narrow as its electrons', whose masses depend strongly on the functional and the U, and whose real carriers often hop as small polarons."}}, "run_times": {"this_property": ["r²SCAN+U single point with band energies, 6 runs (12 atoms, 256 k-points, spin-polarised): from 17 s (bands at 1 k-point) to 38 s (bands at 320 k-points) on 16 vCPUs (Intel Xeon), summing to 2.9 min.", "BoltzTraP2, band interpolation and Boltzmann transport (12 atoms, 2 bands, 538 irreducible k-points): 12 s on 4 vCPUs (AMD EPYC).", "Together these used 47 vCPU-minutes."]}}